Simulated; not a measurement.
{"formula": "C6H6O6U", "space_group": "Pnnm", "property": "phonon spectrum", "method": {"name": "harmonic phonons by finite displacements in r²SCAN+rVV10", "program": "Our DFT code for the forces and phonopy 4.13 for the interpolation, with our own scripts for the force constants and sums", "known_error": "In our tests of r²SCAN, 11 of 136 crystals with a measured structure had an imaginary mode, and in 7 crystals whose lowest mode was at 20i to 73i cm⁻¹, VASP's lay within 9 cm⁻¹ of it."}, "notes": ["The force constants are from frozen waves at 8 distinct wavevectors, on a superlattice that is at least 13 Å across.", "The LO–TO splitting is from Born charges and ε∞ found by perturbation theory in our DFT code with r²SCAN.", "The zone's boundary is listed only where a wave doubles the cell.", "The dispersion's lines are in the reciprocal axes of the conventional cell, and run from Γ up to the wave that doubles the primitive cell. A point with * is interpolated, which is least sure for the lowest branches, and can make a real mode imaginary. At ζ = 0 the longitudinal modes have their shift for that direction. Only the lowest and the highest modes are listed, and … stands for the rest.", "A negative frequency is an imaginary one.", "Wavevectors q are in the reciprocal axes of the conventional cell.", "The vibrations are calculated without spin–orbit coupling, which can shift them with such heavy atoms.", "The remaining notes are on the crystal's structure and ground state.", "The gap in r²SCAN+rVV10 is typically 20 to 30% too narrow, by our tests.", "With spin–orbit coupling a gap in r²SCAN+rVV10 is usually too narrow, so it needn't be nearer the real one than the gap without."], "caution": "Some of these results are doubtful; see the notes after them.", "values": {"has_imaginary_modes": true, "most_imaginary_frequency_cm-1": -88, "most_imaginary_at": "Γ", "highest_frequency_cm-1": 3258, "optical_frequencies_at_gamma_cm-1": [-88, -82, -75, -72, -26, 20, 24, 32, 33, 35, 39, 43, 52, 63, 69, 74, 74, 77, 83, 83, 89, 90, 94, 97, 99, 101, 109, 115, 119, 120, 122, 126, 126, 126, 129, 131, 134, 136, 136, 138, 141, 141, 144, 146, 151, 156, 161, 165, 168, 172, 179, 179, 181, 192, 200, 206, 206, 208, 208, 210, 211, 211, 213, 214, 214, 216, 218, 229, 231, 232, 234, 234, 239, 241, 243, 243, 248, 252, 254, 274, 293, 316, 316, 322, 322, 378, 378, 378, 382, 494, 495, 497, 498, 505, 508, 510, 513, 544, 544, 555, 557, 574, 575, 577, 578, 647, 648, 654, 655, 704, 704, 710, 710, 824, 824, 826, 826, 828, 828, 829, 829, 863, 864, 868, 876, 925, 925, 928, 928, 933, 933, 936, 937, 946, 948, 948, 949, 994, 997, 998, 1000, 1013, 1013, 1018, 1019, 1022, 1023, 1024, 1024, 1037, 1040, 1041, 1043, 1078, 1079, 1083, 1085, 1092, 1093, 1099, 1100, 1283, 1284, 1286, 1286, 1319, 1319, 1319, 1320, 1385, 1388, 1396, 1398, 1398, 1401, 1404, 1410, 1444, 1447, 1447, 1448, 1449, 1460, 1471, 1475, 1482, 1488, 1505, 1517, 1535, 1548, 1558, 1575, 1668, 1669, 1669, 1669, 1673, 1674, 1674, 1678, 3131, 3131, 3134, 3134, 3146, 3146, 3147, 3147, 3194, 3194, 3194, 3194, 3211, 3211, 3211, 3212, 3250, 3250, 3250, 3250, 3257, 3258, 3258, 3258], "frequencies_at_zone_boundary_cm-1": {"q = (0, 1/2, 0)": [-86, -86, -72, -72, -8, -8, 17, 17, 24, 24, 28, 28, 38, 38, 49, 49, 67, 67, 73, 73, 81, 81, 88, 88, 89, 89, 102, 102, 114, 114, 115, 115, 119, 119, 127, 127, 128, 128, 129, 129, 130, 130, 139, 139, 147, 147, 149, 149, 160, 160, 162, 162, 178, 178, 180, 180, 196, 196, 206, 206, 207, 207, 210, 210, 213, 213, 214, 214, 221, 221, 226, 226, 233, 233, 233, 233, 241, 241, 248, 248, 264, 264, 286, 286, 313, 313, 325, 325, 378, 378, 383, 383, 494, 494, 498, 498, 507, 507, 511, 511, 549, 549, 554, 554, 574, 574, 580, 580, 648, 648, 654, 654, 707, 707, 708, 708, 824, 824, 826, 826, 828, 828, 829, 829, 863, 863, 872, 872, 925, 925, 928, 928, 931, 931, 938, 938, 944, 944, 952, 952, 995, 995, 1000, 1000, 1013, 1013, 1018, 1018, 1023, 1023, 1024, 1024, 1038, 1038, 1042, 1042, 1079, 1079, 1083, 1083, 1092, 1092, 1100, 1100, 1282, 1282, 1289, 1289, 1319, 1319, 1320, 1320, 1391, 1391, 1394, 1394, 1401, 1401, 1406, 1406, 1447, 1447, 1450, 1450, 1465, 1465, 1476, 1476, 1486, 1486, 1517, 1517, 1537, 1537, 1569, 1569, 1667, 1667, 1671, 1671, 1674, 1674, 1677, 1677, 3131, 3131, 3133, 3133, 3146, 3146, 3147, 3147, 3194, 3194, 3194, 3194, 3211, 3211, 3212, 3212, 3250, 3250, 3250, 3250, 3257, 3257, 3258, 3258], "q = (0, 1/2, 1/2)": [-79, -79, -70, -70, 19, 19, 34, 34, 35, 35, 39, 39, 48, 48, 55, 55, 69, 69, 70, 70, 85, 85, 96, 96, 98, 98, 105, 105, 105, 105, 108, 108, 118, 118, 121, 121, 129, 129, 133, 133, 136, 136, 138, 138, 139, 139, 151, 151, 159, 159, 163, 163, 178, 178, 181, 181, 195, 195, 206, 206, 208, 208, 210, 210, 210, 210, 219, 219, 220, 220, 228, 228, 235, 235, 239, 239, 242, 242, 244, 244, 256, 256, 264, 264, 312, 312, 324, 324, 376, 376, 381, 381, 495, 495, 500, 500, 508, 508, 512, 512, 547, 547, 552, 552, 574, 574, 577, 577, 648, 648, 654, 654, 706, 706, 707, 707, 827, 827, 827, 827, 829, 829, 832, 832, 851, 851, 861, 861, 931, 931, 933, 933, 942, 942, 951, 951, 954, 954, 968, 968, 996, 996, 998, 998, 1013, 1013, 1021, 1021, 1022, 1022, 1025, 1025, 1038, 1038, 1043, 1043, 1080, 1080, 1083, 1083, 1092, 1092, 1100, 1100, 1281, 1281, 1289, 1289, 1319, 1319, 1319, 1319, 1391, 1391, 1393, 1393, 1400, 1400, 1401, 1401, 1447, 1447, 1450, 1450, 1463, 1463, 1468, 1468, 1477, 1477, 1512, 1512, 1537, 1537, 1562, 1562, 1666, 1666, 1671, 1671, 1674, 1674, 1675, 1675, 3131, 3131, 3134, 3134, 3146, 3146, 3147, 3147, 3194, 3194, 3194, 3194, 3211, 3211, 3211, 3211, 3250, 3250, 3250, 3250, 3257, 3257, 3258, 3258], "q = (0, 0, 1/2)": [-77, -77, -73, -73, 18, 18, 24, 24, 38, 38, 38, 38, 46, 46, 56, 56, 62, 62, 78, 78, 87, 87, 90, 90, 96, 96, 99, 99, 103, 103, 113, 113, 120, 120, 123, 123, 127, 127, 133, 133, 136, 136, 139, 139, 143, 143, 145, 145, 159, 159, 168, 168, 179, 179, 180, 180, 195, 195, 206, 206, 207, 207, 209, 209, 213, 213, 214, 214, 225, 225, 229, 229, 232, 232, 237, 237, 244, 244, 245, 245, 257, 257, 264, 264, 316, 316, 321, 321, 377, 377, 380, 380, 496, 496, 498, 498, 508, 508, 513, 513, 544, 544, 555, 555, 574, 574, 577, 577, 647, 647, 654, 654, 704, 704, 709, 709, 826, 826, 828, 828, 829, 829, 832, 832, 852, 852, 861, 861, 929, 929, 936, 936, 946, 946, 948, 948, 953, 953, 970, 970, 996, 996, 998, 998, 1013, 1013, 1021, 1021, 1022, 1022, 1025, 1025, 1038, 1038, 1044, 1044, 1079, 1079, 1084, 1084, 1092, 1092, 1100, 1100, 1283, 1283, 1286, 1286, 1319, 1319, 1320, 1320, 1386, 1386, 1396, 1396, 1398, 1398, 1407, 1407, 1445, 1445, 1448, 1448, 1454, 1454, 1476, 1476, 1478, 1478, 1510, 1510, 1539, 1539, 1561, 1561, 1668, 1668, 1669, 1669, 1673, 1673, 1675, 1675, 3131, 3131, 3133, 3133, 3146, 3146, 3146, 3146, 3194, 3194, 3194, 3194, 3211, 3211, 3211, 3211, 3249, 3249, 3250, 3250, 3257, 3257, 3258, 3258], "q = (1/2, 0, 0)": [-75, -75, -70, -70, -5, -5, 20, 20, 24, 24, 38, 38, 46, 46, 54, 54, 67, 67, 71, 71, 78, 78, 82, 82, 84, 84, 97, 97, 108, 108, 110, 110, 121, 121, 129, 129, 130, 130, 136, 136, 138, 138, 139, 139, 146, 146, 151, 151, 159, 159, 180, 180, 182, 182, 186, 186, 199, 199, 203, 203, 204, 204, 207, 207, 209, 209, 213, 213, 219, 219, 224, 224, 232, 232, 236, 236, 244, 244, 252, 252, 263, 263, 274, 274, 316, 316, 327, 327, 378, 378, 380, 380, 495, 495, 499, 499, 505, 505, 511, 511, 544, 544, 555, 555, 574, 574, 582, 582, 649, 649, 654, 654, 704, 704, 713, 713, 825, 825, 825, 825, 828, 828, 829, 829, 865, 865, 870, 870, 924, 924, 929, 929, 933, 933, 936, 936, 947, 947, 951, 951, 998, 998, 1000, 1000, 1013, 1013, 1020, 1020, 1021, 1021, 1023, 1023, 1038, 1038, 1041, 1041, 1079, 1079, 1085, 1085, 1092, 1092, 1100, 1100, 1284, 1284, 1286, 1286, 1320, 1320, 1321, 1321, 1387, 1387, 1396, 1396, 1401, 1401, 1406, 1406, 1445, 1445, 1447, 1447, 1455, 1455, 1471, 1471, 1482, 1482, 1534, 1534, 1548, 1548, 1584, 1584, 1669, 1669, 1670, 1670, 1673, 1673, 1678, 1678, 3131, 3131, 3134, 3134, 3146, 3146, 3147, 3147, 3194, 3194, 3194, 3194, 3211, 3211, 3211, 3211, 3250, 3250, 3250, 3250, 3257, 3257, 3258, 3258], "q = (1/2, 1/2, 0)": [-75, -75, -71, -71, 8, 8, 8, 8, 28, 28, 46, 46, 50, 50, 51, 51, 67, 67, 72, 72, 73, 73, 78, 78, 96, 96, 100, 100, 102, 102, 119, 119, 123, 123, 127, 127, 128, 128, 131, 131, 135, 135, 140, 140, 145, 145, 154, 154, 161, 161, 180, 180, 182, 182, 184, 184, 200, 200, 204, 204, 205, 205, 205, 205, 209, 209, 215, 215, 219, 219, 224, 224, 229, 229, 232, 232, 245, 245, 246, 246, 270, 270, 270, 270, 313, 313, 330, 330, 377, 377, 381, 381, 495, 495, 499, 499, 506, 506, 510, 510, 548, 548, 552, 552, 574, 574, 582, 582, 650, 650, 654, 654, 707, 707, 710, 710, 824, 824, 825, 825, 828, 828, 829, 829, 865, 865, 869, 869, 924, 924, 929, 929, 931, 931, 937, 937, 947, 947, 952, 952, 998, 998, 1000, 1000, 1013, 1013, 1020, 1020, 1021, 1021, 1023, 1023, 1038, 1038, 1041, 1041, 1081, 1081, 1083, 1083, 1091, 1091, 1100, 1100, 1280, 1280, 1290, 1290, 1320, 1320, 1320, 1320, 1392, 1392, 1394, 1394, 1402, 1402, 1403, 1403, 1447, 1447, 1450, 1450, 1454, 1454, 1470, 1470, 1482, 1482, 1532, 1532, 1554, 1554, 1576, 1576, 1667, 1667, 1671, 1671, 1675, 1675, 1677, 1677, 3131, 3131, 3134, 3134, 3147, 3147, 3147, 3147, 3194, 3194, 3194, 3194, 3211, 3211, 3211, 3211, 3250, 3250, 3250, 3250, 3257, 3257, 3258, 3258], "q = (1/2, 1/2, 1/2)": [-67, -67, -64, -64, 29, 29, 37, 37, 44, 44, 45, 45, 52, 52, 56, 56, 64, 64, 74, 74, 75, 75, 87, 87, 94, 94, 102, 102, 108, 108, 113, 113, 116, 116, 120, 120, 130, 130, 134, 134, 138, 138, 139, 139, 141, 141, 154, 154, 160, 160, 180, 180, 183, 183, 184, 184, 199, 199, 200, 200, 206, 206, 206, 206, 210, 210, 215, 215, 224, 224, 225, 225, 227, 227, 237, 237, 249, 249, 250, 250, 253, 253, 255, 255, 312, 312, 328, 328, 376, 376, 380, 380, 496, 496, 501, 501, 507, 507, 511, 511, 547, 547, 552, 552, 574, 574, 580, 580, 648, 648, 654, 654, 707, 707, 707, 707, 828, 828, 828, 828, 830, 830, 830, 830, 854, 854, 855, 855, 931, 931, 934, 934, 942, 942, 952, 952, 959, 959, 962, 962, 998, 998, 1001, 1001, 1013, 1013, 1020, 1020, 1021, 1021, 1024, 1024, 1038, 1038, 1041, 1041, 1081, 1081, 1084, 1084, 1091, 1091, 1100, 1100, 1280, 1280, 1289, 1289, 1319, 1319, 1320, 1320, 1391, 1391, 1392, 1392, 1400, 1400, 1402, 1402, 1447, 1447, 1450, 1450, 1454, 1454, 1470, 1470, 1480, 1480, 1534, 1534, 1546, 1546, 1553, 1553, 1666, 1666, 1671, 1671, 1674, 1674, 1674, 1674, 3131, 3131, 3134, 3134, 3146, 3146, 3147, 3147, 3194, 3194, 3194, 3194, 3211, 3211, 3211, 3211, 3250, 3250, 3250, 3250, 3257, 3257, 3258, 3258], "q = (1/2, 0, 1/2)": [-66, -66, -65, -65, 23, 23, 38, 38, 39, 39, 45, 45, 48, 48, 60, 60, 64, 64, 73, 73, 76, 76, 83, 83, 93, 93, 102, 102, 107, 107, 114, 114, 115, 115, 122, 122, 127, 127, 134, 134, 138, 138, 141, 141, 143, 143, 152, 152, 160, 160, 179, 179, 184, 184, 186, 186, 196, 196, 204, 204, 207, 207, 207, 207, 210, 210, 210, 210, 222, 222, 224, 224, 238, 238, 238, 238, 247, 247, 248, 248, 252, 252, 256, 256, 316, 316, 325, 325, 377, 377, 379, 379, 496, 496, 500, 500, 505, 505, 513, 513, 544, 544, 555, 555, 574, 574, 579, 579, 648, 648, 654, 654, 704, 704, 710, 710, 827, 827, 828, 828, 829, 829, 831, 831, 854, 854, 855, 855, 930, 930, 936, 936, 945, 945, 949, 949, 958, 958, 963, 963, 998, 998, 1000, 1000, 1013, 1013, 1020, 1020, 1021, 1021, 1024, 1024, 1038, 1038, 1041, 1041, 1079, 1079, 1085, 1085, 1091, 1091, 1099, 1099, 1284, 1284, 1285, 1285, 1320, 1320, 1320, 1320, 1387, 1387, 1395, 1395, 1402, 1402, 1403, 1403, 1446, 1446, 1446, 1446, 1455, 1455, 1472, 1472, 1479, 1479, 1536, 1536, 1544, 1544, 1553, 1553, 1669, 1669, 1669, 1669, 1673, 1673, 1676, 1676, 3131, 3131, 3133, 3133, 3146, 3146, 3147, 3147, 3194, 3194, 3194, 3194, 3211, 3211, 3211, 3211, 3250, 3250, 3250, 3250, 3257, 3257, 3258, 3258]}, "dispersion_cm-1": {"(ζ, 0, 0)": {"ζ = 0": [-88, -82, -75, -72, -26, 0, 0, 0, 21, 24, 32, 33, 35, 39, 43, 52, 63, "…", 3250, 3250, 3250, 3257, 3257, 3258, 3258], "ζ = 1/4*": [-84, -77, -73, -69, -24, -2, 17, 20, 23, 27, 33, 38, 41, 44, 49, "…", 3250, 3250, 3250, 3257, 3257, 3258, 3258], "ζ = 1/2": [-75, -75, -70, -70, -5, -5, 20, 20, 24, 24, 39, 39, 46, 46, 54, 54, 67, 67, 71, 71, 77, 77, 82, 82, 84, 84, 97, 97, 108, 108, "…", 3211, 3211, 3250, 3250, 3250, 3250, 3257, 3257, 3258, 3258]}, "(0, ζ, 0)": {"ζ = 0": [-88, -82, -75, -72, -26, 0, 0, 0, 21, 24, 32, 33, 35, 39, 43, 52, 63, "…", 3250, 3250, 3250, 3250, 3257, 3257, 3258, 3258], "ζ = 1/4*": [-88, -84, -74, -72, -23, 8, 13, 17, 24, 25, 28, 31, 32, 41, 45, "…", 3211, 3211, 3212, 3212, 3250, 3250, 3250, 3250, 3257, 3257, 3258, 3258], "ζ = 1/2": [-86, -86, -72, -72, -8, -8, 17, 17, 24, 24, 28, 28, 38, 38, 49, 49, 67, 67, 73, 73, 81, 81, 88, 88, 89, 89, 102, 102, 114, 114, "…", 3212, 3212, 3250, 3250, 3250, 3250, 3257, 3257, 3258, 3258]}, "(0, 0, ζ)": {"ζ = 0": [-88, -82, -75, -72, -26, 0, 0, 0, 21, 24, 32, 33, 35, 39, 43, 52, 63, "…", 3212, 3250, 3250, 3250, 3250, 3257, 3257, 3258, 3258], "ζ = 1/4*": [-85, -79, -73, -71, -11, 6, 18, 29, 32, 33, 34, 35, 37, 38, 51, "…", 3211, 3249, 3250, 3250, 3250, 3257, 3257, 3258, 3258], "ζ = 1/2": [-77, -77, -73, -73, 18, 18, 24, 24, 38, 38, 39, 39, 46, 46, 56, 56, 62, 62, 78, 78, 87, 87, 90, 90, 96, 96, 99, 99, 103, 103, "…", 3211, 3211, 3249, 3249, 3250, 3250, 3257, 3257, 3258, 3258]}}, "density_of_states": {"bin_width_cm-1": 200, "percent_of_modes": [24, 15, 7, 4, 12, 9, 6, 8, 4, 0, 0, 0, 0, 0, 0, 5, 5], "percent_imaginary": 1.9}, "mean_frequency_cm-1": null, "zero_point_energy_meV_per_atom": null, "vibrational_entropy_J_per_K_mol_atoms": null, "isochoric_heat_capacity_J_per_K_mol_atoms": null}, "structure": {"cell": {"a": 9.785, "b": 13.15, "c": 6.594}, "sites": [["U", "4g", 0.2167, 0.0249, 0], ["H", "4g", 0.0821, 0.3854, 0], ["H", "4g", 0.0969, 0.5654, 0], ["H", "4g", 0.1826, 0.742, 0], ["H", "4g", 0.3194, 0.2989, 0], ["H", "4g", 0.3671, 0.6909, 0], ["H", "4g", 0.4288, 0.414, 0], ["C", "4g", 0.0177, 0.1892, 0], ["C", "4g", 0.0272, 0.6291, 0], ["C", "4g", 0.0748, 0.7239, 0], ["C", "4g", 0.4208, 0.3319, 0], ["C", "4g", 0.4673, 0.7258, 0], ["C", "4g", 0.4702, 0.8377, 0], ["O", "4g", 0.0298, 0.9021, 0], ["O", "4g", 0.1456, 0.2002, 0], ["O", "4g", 0.3554, 0.8829, 0], ["O", "4g", 0.4182, 0.114, 0], ["O", "8h", 0.2139, 0.0251, 0.2687]], "relaxed_in": "r²SCAN+rVV10", "starting_structure": "a measured one from the Crystallography Open Database"}, "ground_state": {"method": "r²SCAN+rVV10", "program": "our DFT code", "energy_above_hull_meV_per_atom": 230, "magnetic_order": "none"}, "notes_on_the_results": {"notes": ["There are imaginary modes at 8 of the 8 wavevectors that were calculated. The lowest calculated mode is 88i cm⁻¹ at Γ. It has 41% of its kinetic energy on C, 38% on H and 20% on O, and moves the atoms mostly along c. H moves furthest. So the crystal would distort at 0 K, unless zero-point motion prevents it. Heat can make such a structure stable, which harmonic phonons can't show.", "The optical frequencies at Γ are without the shift of the longitudinal modes, which takes none above the highest.", "The sums over the modes don't count as values, since they need every mode to be real. With every imaginary mode, which is 1.9% of all, taken as a real one of the same size, the sums over the zone give a mean frequency of 925 cm⁻¹, a zero-point energy of 172.0 meV per atom, and at 298 K an entropy of 15.9 and a heat capacity of 12.2 J/(K·mol of atoms). The lowest gap in the spectrum runs from 293 to 312 cm⁻¹.", "The remaining notes are on the crystal's structure and ground state.", "Its volume ends 7% smaller and its cell's c ends 7% shorter than in the measured structure from which it began. The calculation leaves out thermal and zero-point expansion.", "The ground state's band edges weren't searched for again with spin–orbit coupling, so its gap with that may be too wide."]}, "run_times": {"this_property": ["Our DFT code, r²SCAN+rVV10 single point, 304 runs: from 29 s (76 atoms, 32 k-points) to 4.0 min (152 atoms, 16 k-points) on 16 vCPUs, summing to 8.2 h.", "Our DFT code, r²SCAN DFPT permittivity and Born charges with their ground state (76 atoms, 16 k-points, 16-point k-mesh for the field's response in a reduced basis): 11 min on 16 vCPUs (Intel Xeon).", "phonopy, phonon spectrum and thermal properties from given force constants (76 atoms): 22 s on 4 vCPUs (AMD EPYC).", "phonopy, phonon density of states from given force constants (76 atoms): 5 s on 4 vCPUs (AMD EPYC).", "phonopy, phonon dispersion from given force constants (76 atoms): 3 s on 4 vCPUs (AMD EPYC).", "Together these used 135 vCPU-hours."]}}